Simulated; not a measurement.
{"formula": "CeY2NpO8", "space_group": "Pmmm", "property": "relaxed structure and formation energy", "method": {"name": "r²SCAN", "program": "dft", "known_error": "On compounds of Pa to Cm in our tests, with or without rVV10, it missed over 50 measured formation enthalpies by 0.07 to 0.08 eV per atom and 147 volumes by 2.2% on average."}, "notes": ["A learned potential took the relaxation's first steps, and DFT finished it. No distortion of lower symmetry was looked for, except any that an order of spins or orbitals brings, so the crystal may be unstable against one.", "The values with spin–orbit coupling rest on a further run, with no atom moved and the spins started along c. All the others leave it out. With Pa to Cm we haven't tested the coupling's effect on the formation energy against measurement, and it can differ much between functionals and between programs.", "The hull is built from a list of measured and predicted phases of these elements, in the same method. Most of those were relaxed by a learned potential and then loosely by DFT, which in a few left the potential's cell as it was.", "In our tests the cohesive energies of 22 transition metals missed by 0.4 eV per atom on average, and a compound carries its elements' errors in proportion.", "In our tests the cohesive energies of Th to Cm missed by up to 1 eV per atom.", "A label such as O1 counts that element's sites, in the structure's order.", "The formation energy is relative to fcc Ce, hcp Y (ferromagnetic in r²SCAN, unlike the real metal; the moments lower that metal by about 40 meV per Y atom), α-Np and O₂ molecules.", "Our list of phases has no other structure of this formula, so none was compared.", "A partly filled 5f shell has several states in r²SCAN, and a calculation can end in one that is up to 0.1 eV per atom above the lowest, with another gap and another ranking of the magnetic orders.", "The moments on neptunium are the spins alone, without the orbital moment, which opposes the spin and is usually as large or larger. The real moments on neptunium, and their order, may be quite different, or they may vanish.", "Neptunium has no stable isotope, so this crystal is radioactive.", "With spin–orbit coupling a gap in r²SCAN is usually too narrow, so it needn't be nearer the real one than the gap without.", "r²SCAN can choose the wrong magnetic order, or give one to a crystal that really has none."], "caution": "Some of these results are doubtful; see the notes after them.", "structure": {"cell": {"a": 3.812, "b": 5.334, "c": 7.482}, "sites": [["Ce", "1a", 0, 0, 0], ["Y", "2t", 0.5, 0.5, 0.2525], ["Np", "1c", 0, 0, 0.5], ["O", "2o", 0.5, 0.2482, 0], ["O", "2p", 0.5, 0.2302, 0.5], ["O", "4u", 0, 0.2401, 0.2703]], "relaxed_in": "r²SCAN", "before_relaxation": {"source": "a calculated one from the Alexandria database", "space_group": "Pmmm", "cell": {"a": 3.824, "b": 5.377, "c": 7.552}, "sites": [["Ce", "1a", 0, 0, 0], ["Y", "2t", 0.5, 0.5, 0.2516], ["Np", "1c", 0, 0, 0.5], ["O", "2o", 0.5, 0.248, 0], ["O", "2p", 0.5, 0.2297, 0.5], ["O", "4u", 0, 0.2395, 0.2699]]}}, "values": {"formation_energy_eV_per_atom": -3.584, "energy_above_hull_meV_per_atom": 10, "cohesive_energy_eV_per_atom": 6.86, "band_gap_eV": 0.57, "gap_is_direct": false, "least_direct_gap_eV": 0.82, "density_g_per_cm3": 7.45, "volume_Å3_per_atom": 12.68, "magnetic_order": "ferromagnetic", "kind_of_order_is_decided_in_this_method": false, "net_moment_μB_per_formula_unit": 1.0, "formation_energy_with_spin_orbit_eV_per_atom": -3.605, "band_gap_with_spin_orbit_eV": 0.43, "dimensions_of_bonding": 3, "is_polar": false, "nearest_neighbours_Å": {"Np–O": 2.14, "Ce–O": 2.32, "Y–O": 2.32}, "neighbours": {"Ce": "8 O (4 at 2.32 and 4 at 2.39 Å) [CeO₈ cube]", "Y": "8 O (2 at 2.32, 2 at 2.35 and 4 at 2.36 Å) [YO₈ cube]", "Np": "8 O (4 at 2.14 and 4 at 2.27 Å) [NpO₈ cube]", "O1": "2 Y at 2.32 Å and 2 Ce at 2.32 Å", "O2": "2 Np at 2.27 Å and 2 Y at 2.35 Å", "O3": "1 Np at 2.14 Å, 2 Y at 2.36 Å and 1 Ce at 2.39 Å"}, "shortest_distances_of_other_pairs_Å": {"Y–Y": 3.7, "Ce–Np": 3.74, "Y–Np": 3.77, "Ce–Y": 3.78, "Ce–Ce": 3.81, "Np–Np": 3.81}, "lowest_mixture_of_other_formulas": [{"formula": "Y2NpO6", "space_group": "P4_2/mnm", "share_of_atoms": 0.75, "formation_energy_eV_per_atom": -3.552, "structure_is_from": "Alexandria"}, {"formula": "CeO2", "space_group": "Fm-3m", "share_of_atoms": 0.25, "formation_energy_eV_per_atom": -3.718, "structure_is_from": "the Materials Project"}], "energy_above_that_mixture_meV_per_atom": 10}, "notes_on_the_results": {"notes": ["Another state ties with parallel spins, which are shown by convention.", "Through its 8 O, Ce shares edges with 2 Ce, 8 Y and 2 Np. Through its 8 O, Y shares edges with 4 Ce, 4 Y and 4 Np. Through its 8 O, Np shares edges with 2 Ce, 8 Y and 2 Np.", "The magnetic order is undecided, since the lowest states are too close to rank with confidence.", "The gap depends on the order: in r²SCAN and on the same k-points, another state, with opposed spins and no net moment, has a gap that is 0.09 eV wider.", "The band gap is indirect, from Γ to a point near k = (0.33, 0, 0). Both edges of the gap belong to the majority spin. The least direct gap within one spin lies at Γ. r²SCAN puts the filled 5f levels of neptunium too high and the empty ones too low, so the real gap may be much wider than r²SCAN's, as it was by 1.5 to 2 eV in our tests of three dioxides. Here k is in the reciprocal axes of the conventional cell."]}, "run_times": {"relaxation_and_ground_state": ["The learned potential PET-OMat, first guess at the structure, which DFT may not use (12 atoms): 5 s on 4 vCPUs (AMD EPYC).", "r²SCAN single point, 9 runs (12 atoms): from 30 s (120 k-points, light settings) to 2.9 min (240 k-points, spin-polarised) on 4 vCPUs (Intel Xeon), summing to 11 min.", "r²SCAN single point, 18 runs (spin-polarised): from 20 s (24 atoms, 64 k-points, light settings) to 2.5 min (48 atoms, 32 k-points, light settings) on 16 vCPUs (Intel Xeon), summing to 14 min.", "r²SCAN relaxation (12 atoms, 120 k-points, spin-polarised, 8 steps): 47 s on 16 vCPUs (Intel Xeon).", "r²SCAN single point with band energies, 2 runs (12 atoms, 240 k-points, spin-polarised): 36 s (bands at 18 k-points) and 57 s (bands at 164 k-points) on 16 vCPUs (Intel Xeon).", "r²SCAN single point with band energies (12 atoms, 80 k-points, bands at 19 k-points, spin-polarised): 79 s on 4 vCPUs (Intel Xeon).", "r²SCAN+SOC single point with band energies, 2 runs (12 atoms, 80 k-points): 2.2 min (bands at 19 k-points) and 4.3 min (with a search for the band edges over many further k-points) on 16 vCPUs (Intel Xeon).", "Together these used 6.8 vCPU-hours."]}}